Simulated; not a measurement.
{"formula": "Y2Cu3AgGe4", "space_group": "P-4m2", "property": "orbital make-up of the electronic states", "method": {"name": "r²SCAN, with Löwdin's projections of the states", "program": "our DFT code", "known_error": "In our tests on 61 crystals, our DFT code and VASP agreed within 0.05 eV on a centre and 1 point on a share nine times in ten, but another choice of orbitals often changes a share by 10 to 60% of itself, and typically moves a centre by 0.1 eV, or by 0.3 for an early metal's d and 0.7 for a metal's p."}, "notes": ["Our DFT code projects the states on free atoms' orbitals, made orthogonal by Löwdin's method, and our own script averages over energy, so counts and shares are approximate.", "A shell's centre is the mean energy of the middle 80% of its filled states, over all its element's atoms, and its marks are the means around their 10% and 90% points. Its count includes its share of the bonds, so a formally empty shell has one too.", "Energies are from the Fermi level, and states are counted down to −12 eV, or −17 for Y 4d, Ge 4s and Ge 4p. A shell may have gaps between its marks, so its centre is a mean and needn't be a level. Weight in a distant band can pull a mark far out, and the centre too.", "Densities of states are of both spins, and are converged to about 5%, except beside narrow peaks and in dips. Those at the Fermi level are averaged over about 0.1 eV, so beside a steep edge they take in its tail.", "The rest of the states lies in shells that aren't named, such as most elements' outer s, or in no orbital, as between the atoms. Most metals' empty p shells aren't projected on, so their neighbours' counts and shares take in part of that weight.", "The d shell of Y is wide enough to take in part of the neighbours' states, so its weight in the filled states and at the Fermi level can be too high."], "values": {"filled_shells": {"Y 4d": {"electrons_per_atom": 2.1, "centre_eV": -2.71, "lower_mark_eV": -8.1, "upper_mark_eV": -0.4}, "Cu 3d": {"electrons_per_atom": 9.7, "centre_eV": -3.65, "lower_mark_eV": -4.7, "upper_mark_eV": -2.4}, "Ag 4d": {"electrons_per_atom": 9.7, "centre_eV": -5.64, "lower_mark_eV": -6.3, "upper_mark_eV": -3.8}, "Ge 4s": {"electrons_per_atom": 1.5, "centre_eV": -8.94, "lower_mark_eV": -11.2, "upper_mark_eV": -2.9}, "Ge 4p": {"electrons_per_atom": 3.2, "centre_eV": -3.41, "lower_mark_eV": -6.8, "upper_mark_eV": -0.8}}, "states_at_the_fermi_level_per_eV_per_atom": 0.37, "mean_states_per_eV_per_atom_in_ranges_from_the_fermi_level": {"−1.5 to 0 eV": 0.42, "−0.3 to 0 eV": 0.35, "0 to 0.3 eV": 0.33, "0 to 1.5 eV": 0.23}, "shares_at_the_fermi_level_percent": {"Ge 4p": 44, "Y 4d": 30, "Cu 3d": 12, "Ge 4s": 5, "Ag 4d": 3, "the rest": 6}, "states_at_the_fermi_level_per_eV_per_atom_of_its_element": {"Y 4d": 0.55, "Cu 3d": 0.15, "Ag 4d": 0.11, "Ge 4s": 0.041, "Ge 4p": 0.4}}, "structure": {"cell": {"a": 4.121, "c": 10.309}, "sites": [["Y", "2g", 0, 0.5, 0.2539], ["Cu", "1a", 0, 0, 0], ["Cu", "2g", 0, 0.5, 0.629], ["Ag", "1b", 0.5, 0.5, 0], ["Ge", "1c", 0.5, 0.5, 0.5], ["Ge", "1d", 0, 0, 0.5], ["Ge", "2g", 0, 0.5, 0.8553]], "relaxed_in": "r²SCAN", "starting_structure": "a calculated one from the Alexandria database"}, "ground_state": {"method": "r²SCAN", "program": "our DFT code", "energy_above_hull_meV_per_atom": 74, "magnetic_order": "none"}, "notes_on_the_results": {"notes": ["Within 1.5 eV of the Fermi level the density of states, per eV and atom and averaged over about 0.1 eV, is highest (0.53) at −1.30 eV. Within 1.5 eV of the Fermi level it is lowest (0.10) at +0.70 eV."]}, "run_times": {"this_property": ["Our DFT code, r²SCAN single point with density of states (10 atoms, 324 k-points, 1,792-point k-mesh for the density of states): 28 s on 16 vCPUs (AMD EPYC)."]}}